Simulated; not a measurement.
{"formula": "NiFe2O4", "space_group": "Imma", "property": "a calculation that gave no result", "of": "the optical frequencies, with the atoms that move in each", "method": {"name": "lattice dynamics at Γ, starting from the crystal as relaxed in revTPSS", "program": "VASP 6.6.1", "in_general": "The harmonic frequencies at the zone centre of the primitive cell are calculated in the ground state's own method and magnetic order, for a metal or an insulator. They leave out the longitudinal shift, anharmonicity and the rest of the zone, so they can't show that a crystal is stable. Against 15 or more crystals' measurements, r²SCAN's and HSE06's highest frequency was typically 2 or 3% off, more if soft. Our DFT code gives the force constants, or VASP the forces on displaced atoms, from which our own scripts take them. The scripts impose the crystal's symmetry and the acoustic sum rule, and find the modes.", "caveats": ["The real crystal is a cubic inverse spinel, with Ni and Fe mixed on the octahedral sites. This is an ordered model of it, in Imma, whose a and b axes lie at 45° to the cube's."]}, "notes": ["Its times may leave out other runs that it had begun."], "structure": {"cell": {"a": 5.838, "b": 5.769, "c": 8.163}, "sites": [["Ni", "4a", 0, 0, 0], ["Fe", "4c", 0.25, 0.25, 0.25], ["Fe", "4e", 0, 0.25, 0.6176], ["O", "8h", 0, 0.0253, 0.248], ["O", "8i", 0.2364, 0.25, 0.0152]], "relaxed_in": "revTPSS", "starting_structure": "a calculated one from the Materials Project"}, "notes_on_the_results": {"notes": ["The electrons settled in another magnetic state."]}, "run_times": {"this_calculation": ["VASP, revTPSS forces in one displaced cell for Γ phonons (14 atoms, 9×9×9 k-mesh, spin-polarised): 2.0 h on 16 vCPUs (AMD EPYC)."]}}